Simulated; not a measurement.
{"formula": "MgZn12", "space_group": "I4/mmm", "property": "optical response and colour of a metal", "method": {"name": "r²SCAN", "program": "dft", "known_error": "In our tests on 21 metals, its reflectance near 633 nm missed the measured one by 4 percentage points in the median, but by 19 to 28 in copper, TiN and AuAl₂, and in an earlier test by 38 in VN."}, "notes": ["The spectrum is that of independent particles, without local fields or spin–orbit coupling. The free electrons' damping isn't calculated, but taken as 0.1 eV. The transitions between bands are smeared by 0.1 eV, and their lifetimes, which would smooth peaks and dips, are left out.", "A reflectance is a flat surface's at normal incidence, and the colour is that of its mirror reflection in daylight. They and ε are means over polarisations. The film is free-standing and has that mean ε, and the sunlight is AM1.5G. The sphere is far smaller than the wavelength, and a value for a range is a mean over photon energy.", "The lowest plasmon is taken as the first energy at which ε₁ rises through zero with an ε₂ under 2, or under 5 if that zero is sharp. The strongest peak of energy loss can lie far higher. Over 8 eV ε₁ often grazes zero, so the plasmon can be many eV wide, and another zero could have counted. Its energy hasn't been tested against measurement."], "structure": {"cell": {"a": 8.734, "c": 5.109}, "sites": [["Mg", "2a", 0, 0, 0], ["Zn", "8f", 0.25, 0.25, 0.25], ["Zn", "8i", 0.3519, 0, 0], ["Zn", "8j", 0.2829, 0.5, 0]], "relaxed_in": "r²SCAN", "starting_structure": "a calculated one from the Alexandria database"}, "values": {"unscreened_plasma_energy_of_free_electrons_eV": 6.78, "least_unscreened_plasma_energy_over_polarisations_eV": 6.38, "polarisation_of_plasmon_and_onset": "along c", "lowest_plasmon_eV": 11.85, "interband_onset_eV": null, "reflectance_percent": {"450 nm": 82, "550 nm": 81, "633 nm": 80, "650 nm": 80}, "permittivity_at_633_nm": {"ε1": -32, "ε2": 31}, "interband_ε2": {"0.5 eV": 191, "0.75 eV": 120, "1 eV": 70, "1.25 eV": 48, "1.5 eV": 47, "2 eV": 29, "3 eV": 11, "5 eV": 2.0}, "plasmonic_quality_−ε1/ε2_at_633_nm": 1.0, "colour_CIELAB": {"L*": 92, "a*": 0, "b*": -1, "C*": 1}, "sunlight_absorbed_by_an_opaque_piece_percent": 18, "daylight_through_a_10_nm_film_percent": 11, "width_of_hyperbolic_range_eV": 0.0, "absorption_of_a_small_sphere_in_water_um2_per_um3": {"400 to 700 nm": 6.0, "700 to 1350 nm": 1.8}, "mean_interband_ε2_from_800_to_2500_nm": 87}, "ground_state": {"method": "r²SCAN", "program": "dft", "energy_above_hull_meV_per_atom": 36, "magnetic_order": "none"}, "notes_on_the_results": {"notes": ["The free electrons' plasma energy is 6.78 eV (6.4 across c and 7.5 along c). The plasmon is given for light polarised along c, where the crystal conducts best. With the transitions between bands, the lowest plasmon lies at 11.85 eV, where that polarisation's ε₁ rises through zero and ε₂, with the free electrons' part, is 0.69.", "For light polarised along c, the ε₂ of the transitions between bands is already over 1 at 0.3 eV, the lowest energy that is looked at, so no onset is given. A clear window, in which it stays under 1 just above the plasmon, is looked for only where the plasmon lies under 5 eV.", "At 633 nm, depending on the polarisation, it reflects 79% across c and 82% along c, a contrast of 2 points by the unrounded values.", "The absorption of a small sphere of it in water has no strong, clear peak between 0.5 and 5 eV, but rises to 73 μm² per μm³ by 5 eV. The sphere's plasmon needs ε₁ near −3.5 and a small ε₂."]}, "run_times": {"this_property": ["r²SCAN single point with independent-particle optics (13 atoms, 320 k-points, 80-point k-mesh for the optics, 140 bands, k·p interpolation between the k-points): 78 s on 4 vCPUs (AMD EPYC)."]}}